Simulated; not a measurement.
{"formula": "MnPd4Au2", "space_group": "P1", "property": "relaxed structure and formation energy", "method": {"name": "r²SCAN", "program": "dft", "known_error": "On magnetic metals in our tests, it missed measured formation enthalpies by 0.08 eV per atom and volumes by 2% on average. Its competing phases and elements may have used any of our builds. Put on one zero, their energies agreed within 0.13 meV per atom in nine of ten, but about one magnetic run in fifty ended in another state."}, "notes": ["A learned potential took the relaxation's first steps, and DFT finished it. No distortion of lower symmetry was looked for, except any that an order of spins or orbitals brings, so the crystal may be unstable against one.", "The values with spin–orbit coupling rest on a further run, with no atom moved and the spins started along c. All the others leave it out.", "The hull is built from a list of measured and predicted phases of these elements, in the same method. Most of those were relaxed by a learned potential and then loosely by DFT, which in a few left the potential's cell as it was.", "In our tests the cohesive energies of 22 transition metals missed by 0.4 eV per atom on average, and a compound carries its elements' errors in proportion.", "The states at the Fermi level are averaged over about 0.1 eV.", "A label such as Mn1 counts that element's sites, in the structure's order.", "The formation energy is relative to antiferromagnetic δ-Mn (lower in r²SCAN than its usual form), fcc Pd (ferromagnetic in r²SCAN, unlike the real metal; the moments lower that metal by about 10 meV per Pd atom) and fcc Au.", "Our list of phases has no other structure of this formula, so none was compared.", "r²SCAN can give a metal moments that are too large, or that the real one lacks, and can choose the wrong order."], "values": {"formation_energy_eV_per_atom": -0.251, "energy_above_hull_meV_per_atom": 26, "cohesive_energy_eV_per_atom": 4.03, "band_gap_eV": 0.0, "states_at_fermi_level_per_eV_per_atom": 0.41, "unenhanced_sommerfeld_coefficient_mJ_per_K2_per_mol_of_atoms": 0.96, "density_g_per_cm3": 13.26, "volume_Å3_per_atom": 15.65, "magnetic_order": "antiferromagnetic", "kind_of_order_is_decided_in_this_method": true, "net_moment_μB_per_formula_unit": 0.0, "formation_energy_with_spin_orbit_eV_per_atom": -0.257, "band_gap_with_spin_orbit_eV": 0.0, "states_at_fermi_level_with_spin_orbit_per_eV_per_atom": 0.42, "dimensions_of_bonding": 3, "is_polar": true, "nearest_neighbours_Å": {"Mn–Pd": 2.7, "Pd–Au": 2.74}, "neighbours": {"Mn1": "7 Pd at 2.70 to 2.80 Å, 4 Au at 2.79 to 2.89 Å and 1 Mn at 3.00 Å [cuboctahedron]", "Mn2": "8 Pd at 2.71 to 2.80 Å, 3 Au (2 at 2.83 and 1 at 2.87 Å) and 1 Mn at 3.00 Å [cuboctahedron]", "Pd1": "2 Mn at 2.72 and 2.73 Å, 3 Au (2 at 2.78 and 1 at 2.80 Å) and 7 Pd at 2.79 to 2.88 Å [cuboctahedron]", "Pd2": "2 Mn at 2.71 and 2.80 Å, 5 Au at 2.77 to 2.85 Å and 5 Pd (3 at 2.80, 1 at 2.84 and 1 at 2.89 Å) [cuboctahedron]", "Pd3 and Pd8": "2 Mn at 2.70 to 2.78 Å, 4 Au at 2.74 to 2.88 Å and 6 Pd at 2.77 to 2.89 Å [cuboctahedron]", "Pd4 and Pd7": "1 Mn at 2.75 to 2.78 Å, 8 Pd at 2.77 to 2.85 Å and 3 Au at 2.78 to 2.84 Å [cuboctahedron]", "Pd5": "2 Mn at 2.75 and 2.80 Å, 5 Au at 2.77 to 2.88 Å and 5 Pd at 2.78 to 2.86 Å [cuboctahedron]", "Pd6": "4 Au at 2.74 to 2.83 Å, 3 Mn (1 at 2.75 and 2 at 2.80 Å) and 5 Pd at 2.77 to 2.87 Å [cuboctahedron]", "Au1": "8 Pd at 2.74 to 2.83 Å, 2 Au at 2.82 and 2.90 Å and 2 Mn at 2.83 and 2.89 Å [cuboctahedron]", "Au2": "8 Pd at 2.78 to 2.84 Å, 3 Au (1 at 2.81, 1 at 2.83 and 1 at 2.90 Å) and 1 Mn at 2.87 Å [cuboctahedron]", "Au3": "6 Pd at 2.74 to 2.88 Å, 3 Mn (1 at 2.79, 1 at 2.81 and 1 at 2.83 Å) and 3 Au (1 at 2.81, 1 at 2.82 and 1 at 2.86 Å) [cuboctahedron]", "Au4": "9 Pd at 2.77 to 2.88 Å, 1 Mn at 2.80 Å and 2 Au at 2.83 and 2.86 Å [cuboctahedron]"}, "lowest_mixture_of_other_formulas": [{"formula": "MnPd5Au2", "space_group": "Pbam", "share_of_atoms": 0.571, "formation_energy_eV_per_atom": -0.249, "structure_is_by_analogy": true}, {"formula": "MnPd3Au2", "space_group": "Cmmm", "share_of_atoms": 0.429, "formation_energy_eV_per_atom": -0.315, "structure_is_by_analogy": true}], "energy_above_that_mixture_meV_per_atom": 26}, "structure": {"cell": {"a": 5.598, "b": 6.339, "c": 6.889, "alpha": 111.95, "beta": 91.55, "gamma": 103.15}, "sites": [["Mn", "1a", 0, 0, 0], ["Mn", "1a", 0.2993, 0.14, 0.6928], ["Pd", "1a", 0.0795, 0.2775, 0.4189], ["Pd", "1a", 0.22, 0.8527, 0.279], ["Pd", "1a", 0.3539, 0.4089, 0.1236], ["Pd", "1a", 0.5816, 0.2807, 0.4214], ["Pd", "1a", 0.6493, 0.5637, 0.8501], ["Pd", "1a", 0.7985, 0.1358, 0.7111], ["Pd", "1a", 0.8622, 0.4214, 0.1371], ["Pd", "1a", 0.947, 0.7192, 0.5748], ["Au", "1a", 0.1433, 0.5607, 0.851], ["Au", "1a", 0.4386, 0.7027, 0.5602], ["Au", "1a", 0.5003, 0.9978, 0.9907], ["Au", "1a", 0.7241, 0.8505, 0.28]], "relaxed_in": "r²SCAN", "before_relaxation": {"source": "a calculated one from the Alexandria database", "space_group": "P1", "cell": {"a": 5.657, "b": 6.372, "c": 6.944, "alpha": 111.79, "beta": 91.63, "gamma": 103.17}, "sites": [["Mn", "1a", 0, 0, 0], ["Mn", "1a", 0.3038, 0.1408, 0.6898], ["Pd", "1a", 0.0815, 0.2777, 0.4174], ["Pd", "1a", 0.2213, 0.853, 0.2776], ["Pd", "1a", 0.3539, 0.4071, 0.121], ["Pd", "1a", 0.583, 0.281, 0.4209], ["Pd", "1a", 0.6517, 0.5631, 0.8486], ["Pd", "1a", 0.8031, 0.1363, 0.7104], ["Pd", "1a", 0.8637, 0.4202, 0.1365], ["Pd", "1a", 0.9506, 0.7219, 0.5748], ["Au", "1a", 0.1459, 0.5614, 0.8496], ["Au", "1a", 0.4414, 0.7041, 0.5583], ["Au", "1a", 0.5005, 0.9974, 0.9882], ["Au", "1a", 0.7255, 0.8502, 0.2775]]}}, "run_times": {"relaxation_and_ground_state": ["The learned potential PET-OMat, first guess at the structure, which DFT may not use (14 atoms): 13 s on 4 vCPUs (Intel Xeon).", "r²SCAN single point (14 atoms, 45 k-points, spin-polarised): 63 s on 4 vCPUs (Intel Xeon).", "r²SCAN single point, 22 runs (spin-polarised): from 19 s (14 atoms, 150 k-points, light settings) to 5.5 min (28 atoms, 240 k-points) on 16 vCPUs, summing to 42 min.", "r²SCAN relaxation, 3 runs (spin-polarised): from 1.8 min (14 atoms, 200 k-points, 5 steps) to 3.1 min (28 atoms, 90 k-points, 4 steps) on 16 vCPUs (Intel Xeon), summing to 7.5 min.", "r²SCAN single point with band energies, 2 runs (28 atoms, 240 k-points, bands at 152 k-points, spin-polarised): 7.2 to 7.6 min each on 16 vCPUs (Intel Xeon).", "r²SCAN single point with density of states (28 atoms, 48 k-points, 384-point k-mesh for the density of states, spin-polarised): 3.1 min on 16 vCPUs (Intel Xeon).", "r²SCAN+SOC single point with density of states (28 atoms, 48 k-points, 384-point k-mesh for the density of states): 13 min on 16 vCPUs (Intel Xeon).", "Together these used 22 vCPU-hours."]}}